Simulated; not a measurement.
{"defect": "a vacancy of O", "passivant": "F", "place": "1.3 Å into the amorphous InGaZnO₄ from interface 1, amorphous InGaZnO₄ under amorphous SiO₂", "stack": "amorphous SiO₂ on amorphous InGaZnO₄", "series": ["the passivants of one O vacancy (at O123, a vacancy of O) in a stack of amorphous SiO₂ on amorphous InGaZnO₄, by the passivant", "F at the O vacancy of amorphous InGaZnO₄ in a stack of amorphous SiO₂ on amorphous InGaZnO₄, by its depth at interface 1, amorphous InGaZnO₄ under amorphous SiO₂"], "model": "The clean cell has 245 atoms and is 11.0 × 11.0 Å in the plane. It repeats 14 Å of amorphous InGaZnO₄ and 12 Å of amorphous SiO₂, with no vacuum. The periodic stack has 14 Å of amorphous InGaZnO₄ and 12 Å of amorphous SiO₂, with two abrupt interfaces and no hydrogen. Both glasses were melted and quenched together, with walls to keep their cations from mixing, on the learned potential NEP89, and then annealed on the learned potential PET-MAD, while a restraint kept the layers from polarising along the normal. This one was chosen from 8 that r²SCAN relaxed, by their energies, gaps, built-in fields and odd coordinations. r²SCAN aged it by keeping whichever of 644 local disturbances lowered it, and relaxed its atoms and its period at a fixed area. The disorder of so small a cell leaves a built-in field of about 0.6 V/nm in the amorphous SiO₂, in r²SCAN. It is one model of many possible local structures.", "method": "Plane-wave PAW DFT in our DFT code, with waves that fade out about a cutoff of 510 eV and end at 561, the one k-point (¼, ¼, ¼) and 0.01 eV of Gaussian smearing. The meta-GGA r²SCAN and the screened hybrid HSE06 each relaxed all the atoms, at a fixed lattice. The learned potential PET-MAD, which knows no charge, relaxed 48 starts of the bare defect and 46 with the passivant, and proposed their forms. Rough neutral single points, and then the relaxed states' orbitals, suggested which charges could be stable with the Fermi level between about -0.4 and 4.2 eV on HSE06's scale below. No charge past ±4 was tried, nor past ±2 in a cell that differs from the clean one only by an O atom or an added H. r²SCAN relaxed the likeliest forms, and any that were built by rule, with the charge +2, +1 or 0 when bare and +3, +2 or +1 with the passivant. In each charge that the bare defect or the passivated one held, it also relaxed any new form among the lowest two that another learned potential found from those forms and 32 or more distortions. For the bare and the passivated defect that search had two rounds, whose starts and forms are counted together, repeats included. The second had more and other distortions, and handed up to twice as many forms to r²SCAN. In the end, in the model of the images, one Gaussian and its dipole were replaced, unless that gave a lower energy, by three Gaussian charges of either sign, at the defect's centre and 4 Å above and below it, which add up to its own and are fitted to the far atoms' potential. The forms were then ranked again. HSE06 relaxed the lowest of them, and further starts. Each charge's lowest state was then solved again with a free spin and a search for lower electronic states. A charge counts only if it stays at the defect, and its periodic images are removed by this study's own solution of Komsa and Pasquarello's model for layered dielectrics. The single points are only of the charges that HSE06 holds. So small a cell can't show a shallow level. A layer's band edges are calculated apart, in the same functional on a k-mesh, and lined up by the potential at its inner atoms. They are the bulk material's, and lack a thin layer's confinement, though a monolayer's are those of the lone sheet. A crystal's have r²SCAN's shift from spin–orbit coupling, which nothing else has, and a glass's lie in the tails of its bands. No energy has vibrations or temperature.", "known_errors": "Against 10 measured activation energies of H₂'s reaction with dangling bonds and of the H's loss, with zero-point terms, HSE06 was 0.35 eV off on average (16% of their size). That missed our marks, but beat predicting no change between like cases. The others' mean misses were: HISS 0.36 eV (17%), r²SCAN 0.39 eV (18%). At the Si and Ge of a channel, its barriers counted from H₂ in the gas were on average 0.33 eV too low (21%), and its energies to free an H atom 0.48 eV too high (18%). Some of the measured barriers count from H₂ dissolved in the oxide, which could move that first error by 0.1 eV (6%) either way. Those are all in Si, SiGe, SiC or SiO₂, and no other material's, passivant's or step's energy was checked. r²SCAN's anharmonic X–H stretches were on average 2.6% from 12 measured ones, some of them on free surfaces. That failed our check, as it did no better between like cases than predicting no change. Against 10 measured levels of dangling bonds at Si and SiC under SiO₂, HSE06 was 0.58 eV off on average (28% of the gap). That failed our check, as it did no better between like cases than predicting no change. On Si its +1/0 levels were on average 0.31 eV too low (28%), and its 0/−1 levels 0.13 eV too high (12%). On SiC those of a C adatom over a second-layer C, which may not be the measured centre, were 2.01 eV too high (62%). Against 46 measured levels of main-group defects in bulk crystals, placed in the middle of such stacks' channels, HSE06 gave a value for 43, and was 0.13 eV off on average (7% of the gap). That missed our marks, but beat predicting no change between like cases. Against 24 measured levels of transition metals placed likewise, HSE06 was 0.18 eV off on average (13% of the gap). That passed our check. Against 9 measured levels in insulators, which are less surely assigned, HSE06 gave a value for 7, and was 0.54 eV off on average (8% of the insulator's calculated gap), mostly too low. That missed our marks, but beat predicting no change between like cases. Against 36 measured valence offsets at insulators, HSE06 was 0.73 eV off on average (36% of their size), mostly too low. That missed our marks, but beat predicting no change between like cases. HSE06's isotropic hyperfine couplings were a median of 22% from 9 measured ones. That missed our marks, but beat predicting no change between like cases. This stack's HSE06 barrier for holes from amorphous InGaZnO₄ into amorphous SiO₂, as a mean over its interfaces, is 0.81 eV (51%) under one laboratory's measurement. A 4×4 k-mesh moved r²SCAN's formation energies of seven defects by up to 0.03 eV (about 1%) in a stack on Si that is 12 Å wide, and a Si vacancy's by 0.18 eV (about 5%) in one of 11 Å. The search for forms had one round unless the method says two, and it can miss a lower one, above all in a glass. After one round, a harder search put some charge over 0.1 eV lower in r²SCAN in 18 of 70 random defects, by 0.55 eV on average (19% of those formation energies) and up to 1.3. After two, a third round did so in 8 of 50 others, by 0.47 eV on average (23% of those formation energies) and up to 1.0. A state with fewer than two unpaired electrons had our DFT code's light search for lower electronic states, and its standard one lowered none of 180 such states. In 139 defects, VASP's r²SCAN levels on the same structures differed by 0.02 eV on average (0.8% of the first layer's HSE06 gap). In 73 cases drawn at random, a wider search from another seed found a passivated form over 0.1 eV lower in r²SCAN for 21, by up to 3.44 eV (74% of its binding energy). In 69 cases, VASP's r²SCAN binding energy on the same structures differed by 0.03 eV on average (0.5%).", "notes": ["The lone interstitial: In HSE06's charge −1 it brings the new bonds Ga4–O225, In37–F246, Zn45–O140, Zn47–O231, Zn48–O114 and Zn48–F246. Charge +1 is lower in part of the gap, with holes in a new bond between two of the stack's anions beside the F. At the valence edge only the ion is used, since such a glass can trap holes in that way by itself.", "Bare: In charge +1 the atoms ended in different forms in HSE06 and r²SCAN, so part of their difference is one of structure.", "Bare: No vacancy was annealed. An ionic glass can close up around an ionised one, so charge +2 may reach lower forms, which would raise its levels. In two bulk cells of amorphous IGZO, anneals gained 0.5 to 0.9 eV, though much of that may have been the glass's own ageing.", "Bare: A level within about 1 eV of an edge of amorphous InGaZnO₄ may be that of a carrier which the glass traps by itself, beside the defect.", "Bare: At a level outside the gap of amorphous InGaZnO₄, one of the two charges would in time give its carrier to those bands. It stays at the defect here, since this thin cell's gap is wider or its own atoms hold it.", "With the passivant: Other charges were tried only in r²SCAN, which gave none that HSE06 took up. This cell can't show a shallow level.", "Bare: In HSE06's charge 0 the atoms that have moved or rebonded reach nearly or right across the cell, so that form may need its own periodic images. "], "conventions": "Edges, levels and orbitals count from each functional's own valence edge of amorphous InGaZnO₄, where that layer comes nearest to the bare defect, though a lone interstitial inside that layer counts from the edge at its own place. A built-in field makes that edge vary with depth, which moves any energy that changes the charge. A binding energy is what it takes to remove the passivant, and a reaction energy is negative where passivation gives energy off. An energy at an edge or at mid-gap has the Fermi level there in amorphous InGaZnO₄, and each defect in its lowest held charge. Atoms keep their numbers in the clean stack, added ones follow those, and z runs across the layers. Each near atom is at its periodic image nearest the defect, so a bond may cross the cell's edge. An IAO charge is an atom's charge in our DFT code's intrinsic atomic orbitals.", "band_edges_eV": {"HSE06": {"amorphous InGaZnO₄": {"valence": 0.0, "conduction": 2.62}, "amorphous SiO₂": {"valence": -0.38, "conduction": 7.1}}, "HISS": {"amorphous InGaZnO₄": {"valence": 0.0, "conduction": 3.55}, "amorphous SiO₂": {"valence": -0.5, "conduction": 8.04}}, "TASK": {"amorphous InGaZnO₄": {"valence": 0.0, "conduction": 2.47}, "amorphous SiO₂": {"valence": -0.57, "conduction": 7.93}}, "r²SCAN": {"amorphous InGaZnO₄": {"valence": 0.0, "conduction": 1.51}, "amorphous SiO₂": {"valence": -0.39, "conduction": 5.98}}}, "binding_energy_eV": {"against a free F atom": {"with both in charge +1": {"HSE06": 5.91, "HISS": 6.15, "r²SCAN": 6.12}, "at the valence edge": {"HSE06": 2.69, "HISS": 2.32, "r²SCAN": 3.82}, "at mid-gap": {"HSE06": 4.0, "HISS": 4.1, "r²SCAN": 4.57}, "at the conduction edge": {"HSE06": 5.31, "HISS": 5.26, "r²SCAN": 5.33}}, "against interstitial F, as found at one place 5.1 Å into the amorphous InGaZnO₄": {"at the valence edge, with that as the fluoride ion": {"HSE06": 2.06, "r²SCAN": 1.88}, "at mid-gap, with that as the fluoride ion": {"HSE06": 2.06, "r²SCAN": 1.88}, "at the conduction edge, with that as the fluoride ion": {"HSE06": 2.06, "r²SCAN": 1.88}, "at mid-gap, with that in its lowest charge, which in HSE06 is +1": {"HSE06": 1.65, "r²SCAN": 1.88}}}, "reaction_energy_at_mid-gap_eV": {"exchanging atoms with F₂ molecules": {"HSE06": -3.22, "HISS": -3.45, "r²SCAN": -3.72}, "from HF, giving off 1/2 H₂": {"HSE06": -0.32, "HISS": -0.41, "r²SCAN": -0.9}}, "effect on the gap of amorphous InGaZnO₄": {"bare, it has the charge +2 across the gap, as a fixed charge or an ionised donor; with the passivant, it has the charge +1 across the gap, as a fixed charge or an ionised donor": ["HSE06", "r²SCAN"], "bare, it has a deep level in the gap; with the passivant, it has the charge +1 across the gap, as a fixed charge or an ionised donor": ["HISS"]}, "lowest_held_charges_as_the_Fermi_level_rises_through_that_gap": {"bare": {"HSE06": ["+2"], "HISS": ["+2", "0"], "TASK": ["+2", "0"], "r²SCAN": ["+2"]}, "passivated": {"HSE06": ["+1"], "HISS": ["+1"], "r²SCAN": ["+1"]}}, "charge_transition_levels_eV": {"bare": {"+2/+1, which are never the lowest together in HSE06": {"HSE06": 3.22, "HISS": 3.83, "TASK": 2.33, "r²SCAN": 2.3}, "+2/0": {"HSE06": 2.67, "HISS": 3.25, "TASK": 1.9, "r²SCAN": 1.72}, "+1/0, which are never the lowest together in HSE06": {"HSE06": 2.12, "HISS": 2.66, "TASK": 1.46, "r²SCAN": 1.15}}, "passivated": "No deep level was found."}, "agreement_of_the_functionals": {"spread_of_the_binding_energy_at_mid-gap": "0.57 eV, or 14% of HSE06's binding energy", "all_give_the_reaction_with_the_elements_one_sign": true, "all_give_one_effect_on_the_gap": false}, "bare_at_mid-gap_in_HSE06": [{"charge": "+2", "net_spin_moment_mu_B": 0, "atoms": [{"atom": "Ga14", "bonds_angstrom": {"O130": 1.814, "O61": 1.825, "O72": 1.887, "O214": 1.928}, "bond_angles_degrees": [99.4, 104.4, 106.2, 112.1, 113.0, 119.9], "iao_charge": 1.09, "iao_charge_in_the_clean_stack": 1.07}, {"atom": "In25", "bonds_angstrom": {"O188": 2.087, "O83": 2.094, "O202": 2.127, "O184": 2.179, "O203": 2.228}, "iao_charge": 1.28, "iao_charge_in_the_clean_stack": 1.19}, {"atom": "In30", "bonds_angstrom": {"O107": 1.996, "O127": 2.122, "O202": 2.192, "O223": 2.23, "O190": 2.344}, "iao_charge": 1.35, "iao_charge_in_the_clean_stack": 1.3}, {"atom": "In28", "bonds_angstrom": {"O131": 1.998, "O196": 2.129, "O207": 2.219, "O127": 2.23, "O212": 2.263}, "iao_charge": 1.3, "iao_charge_in_the_clean_stack": 1.3}, {"atom": "O136", "bonds_angstrom": {"Si157": 1.603, "In26": 2.083}, "bond_angles_degrees": [128.5], "iao_charge": -0.89, "iao_charge_in_the_clean_stack": -0.87}, {"atom": "O223", "bonds_angstrom": {"Si147": 1.668, "Zn41": 1.944, "In30": 2.23}, "bond_angles_degrees": [90.1, 106.7, 124.7], "iao_charge": -1.01, "iao_charge_in_the_clean_stack": -1.01}, {"atom": "O176", "bonds_angstrom": {"Si147": 1.61, "Ga11": 1.893}, "bond_angles_degrees": [131.6], "iao_charge": -0.88, "iao_charge_in_the_clean_stack": -0.86}, {"atom": "Zn48", "bonds_angstrom": {"O78": 1.862, "O231": 1.872, "O125": 1.874}, "bond_angles_degrees": [106.1, 117.1, 129.0], "iao_charge": 1.49, "iao_charge_in_the_clean_stack": 1.51}], "distances_across_the_defect_angstrom": {"In25–In30": 3.9, "Ga14–In25": 4.5, "Ga14–In30": 6.1}, "new_bonds_angstrom": {"Ga14–O214": 1.93, "In26–O234": 2.45, "In28–O127": 2.23, "In28–O212": 2.26, "In30–O190": 2.34, "In30–O223": 2.23}, "broken_bonds_angstrom": {"In28–O136": 2.77, "In28–O223": 3.27, "In30–O176": 2.85, "Zn48–O214": 3.19}, "largest_move_of_a_host_atom_angstrom": {"within 5 Å": 1.35, "beyond": 0.87}, "included_correction_for_periodic_images_eV": 0.39}], "passivated_in_HSE06": [{"charge": "+1", "net_spin_moment_mu_B": 0, "atoms": [{"atom": "F246", "bonds_angstrom": {"Ga14": 1.901, "In25": 2.187}, "bond_angles_degrees": [114.7], "iao_charge": -0.52}, {"atom": "In28", "bonds_angstrom": {"O131": 1.983, "O196": 2.136, "O136": 2.166, "O207": 2.169, "O212": 2.342}, "iao_charge": 1.3, "iao_charge_in_the_clean_stack": 1.3}, {"atom": "O223", "bonds_angstrom": {"Si147": 1.63, "Zn41": 1.912}, "bond_angles_degrees": [104.9], "iao_charge": -1.05, "iao_charge_in_the_clean_stack": -1.01}, {"atom": "Zn54", "bonds_angstrom": {"O62": 1.981, "O205": 1.998, "O224": 2.116, "O108": 2.218}, "bond_angles_degrees": [78.8, 103.3, 107.3, 109.8, 115.2, 139.1], "iao_charge": 1.52, "iao_charge_in_the_clean_stack": 1.52}, {"atom": "O61", "bonds_angstrom": {"Ga14": 1.791, "Ga11": 1.817}, "bond_angles_degrees": [133.1], "iao_charge": -0.88, "iao_charge_in_the_clean_stack": -0.92}], "new_bonds_angstrom": {"Ga14–F246": 1.9, "In25–F246": 2.19, "In28–O212": 2.34, "Zn54–O108": 2.22}, "broken_bonds_angstrom": {"In28–O223": 2.82, "Zn54–O61": 2.83}, "largest_move_of_a_host_atom_angstrom": {"within 5 Å": 0.66, "beyond": 0.53}, "included_correction_for_periodic_images_eV": 0.06, "near_atoms_angstrom": {"F246": [0.0, 0.0, 0.0], "Ga14": [0.17, 1.24, -1.43], "In25": [-0.11, -2.1, -0.61], "O61": [-1.56, 1.26, -1.9], "O243": [2.48, 0.77, 1.11], "O72": [1.16, 0.25, -2.64], "O202": [-2.07, -2.06, 0.1], "O130": [1.18, 2.61, -0.84], "In30": [-2.4, -0.6, 1.69], "Zn53": [2.91, -0.91, 0.11], "O184": [0.41, -2.62, 1.51], "O83": [1.9, -2.15, -1.05], "O203": [-1.14, -1.43, -2.49], "O107": [-1.31, 0.46, 2.92], "O244": [1.36, -0.69, 3.0], "Si174": [1.99, 0.74, 2.65], "Zn56": [0.73, 3.17, 1.07], "Ga11": [-3.03, 2.04, -1.18], "O207": [3.07, -2.12, 1.6], "O224": [-1.31, 0.19, -4.74], "Si147": [-4.79, 1.0, 1.4], "O205": [-3.42, 2.92, -3.02], "Zn54": [-2.49, 1.93, -4.49], "O196": [4.42, -3.2, -0.63], "Zn41": [-5.39, -0.42, -0.95], "O223": [-5.42, -0.44, 0.96], "O136": [-4.21, -3.66, 0.38], "In28": [4.98, -3.15, 1.43], "O62": [-1.58, 3.27, -5.62], "O131": [5.21, -2.85, 3.38], "O108": [-4.61, 1.74, -5.11], "O212": [4.54, -5.44, 1.27]}}], "higher_forms_with_the_passivant": {"charge +1": {"r²SCAN": [{"eV_higher": 0.32, "net_spin_moment_mu_B": 0, "new_bonds_angstrom": {"Ga14–F246": 1.9, "In25–F246": 2.18, "In30–O184": 2.2}, "broken_bonds_angstrom": {"In25–O184": 2.81, "In30–O176": 3.92}}]}}, "charges_tried_and_not_held_with_the_passivant": {"r²SCAN": {"+3": "a hole lay in the stack's own filled states, wholly or in part", "+2": "a hole lay in the stack's own filled states, wholly or in part"}}, "run_times": ["r²SCAN relaxation in our DFT code, 52 runs (244 to 246 atoms): 90 to 851 s each on 16 vCPUs (AMD EPYC, Intel Xeon).", "search of the defect's forms with the learned potential PET-MAD, 6 runs (244 to 246 atoms): 102 to 684 s each on 16 vCPUs (AMD EPYC, Intel Xeon).", "r²SCAN single point with a search for lower states in our DFT code, 9 runs (244 to 246 atoms): 110 to 188 s each on 16 vCPUs (AMD EPYC, Intel Xeon).", "r²SCAN rough single points on the proposed forms in our DFT code, 15 runs (244 to 246 atoms): 44 to 165 s each on 16 vCPUs (AMD EPYC).", "relaxations with a learned potential, and not DFT, 14 runs (244 to 246 atoms): 7 to 27 s each on one shared H100.", "HSE06 relaxation in our DFT code, 5 runs (244 to 246 atoms): 19 to 34 s each on one H200.", "HSE06 single point with a search for lower states in our DFT code, 7 runs (244 to 246 atoms): 32 to 55 s each on one H200.", "HSE06 relaxation in our DFT code, 6 runs (244 to 246 atoms): 17 to 43 s each on one H100.", "HSE06 single point with a search for lower states in our DFT code (245 atoms): 39 s on one H100.", "HISS single point with a search for lower states in our DFT code, 4 runs (244 to 245 atoms): 58 to 81 s each on one H200.", "TASK single point with a search for lower states in our DFT code, 4 runs (244 to 245 atoms): 119 to 366 s each on 16 vCPUs (AMD EPYC).", "HISS single point with a search for lower states in our DFT code (245 atoms): 57 s on one H100."]}